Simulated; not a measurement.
{"formula": "BaYMnSe4", "space_group": "P-1", "property": "phonon spectrum", "method": {"name": "harmonic phonons by finite displacements in r²SCAN+rVV10", "program": "Our DFT code for the forces and phonopy 4.13 for the interpolation, with our own scripts for the force constants and sums", "known_error": "In our tests of r²SCAN, 11 of 136 crystals with a measured structure had an imaginary mode, and in 7 crystals whose lowest mode was at 20i to 73i cm⁻¹, VASP's lay within 9 cm⁻¹ of it."}, "notes": ["The force constants are from frozen waves at 8 distinct wavevectors, on a superlattice that is at least 12 Å across.", "The LO–TO splitting is from Born charges and ε∞ found by perturbation theory in our DFT code with PBEsol+U, on the crystal as relaxed in PBEsol+U, with a U of 3.9 eV on Mn, so the longitudinal modes and the highest frequency are less sure than the rest.", "The optical frequencies at Γ are without the shift of the longitudinal modes.", "The zone's boundary is listed only where a wave doubles the cell.", "A negative frequency is an imaginary one.", "Wavevectors q are in the reciprocal axes of the conventional cell.", "The remaining notes are on the crystal's structure and ground state.", "Without a U, the gap in r²SCAN+rVV10 of a compound with moments on an open d shell can be several times too narrow.", "r²SCAN+rVV10 can choose the wrong magnetic order, or give one to a crystal that really has none."], "caution": "Some of these results are doubtful; see the notes after them.", "values": {"has_imaginary_modes": true, "most_imaginary_frequency_cm-1": -19, "most_imaginary_at": "q = (1/2, 0, 0)", "highest_frequency_cm-1": 283, "optical_frequencies_at_gamma_cm-1": [38, 54, 64, 66, 69, 71, 76, 79, 82, 83, 95, 97, 97, 100, 107, 108, 118, 119, 120, 121, 124, 127, 129, 129, 137, 141, 147, 159, 162, 166, 172, 189, 190, 230, 231, 264, 266, 270, 272], "highest_longitudinal_frequency_at_gamma_cm-1": 282, "frequencies_at_zone_boundary_cm-1": {"q = (1/2, 0, 0)": [-19, 42, 43, 49, 52, 55, 57, 67, 74, 74, 77, 84, 87, 91, 93, 94, 100, 104, 105, 110, 111, 112, 115, 117, 120, 122, 133, 137, 138, 146, 148, 150, 166, 169, 191, 191, 222, 223, 267, 268, 277, 278], "q = (1/2, 0, 1/2)": [-16, 37, 39, 55, 56, 60, 61, 64, 71, 73, 79, 85, 90, 91, 94, 97, 100, 103, 105, 108, 109, 111, 120, 120, 123, 125, 130, 131, 137, 144, 149, 150, 166, 168, 190, 190, 222, 223, 269, 270, 278, 278], "q = (0, 1/2, 0)": [22, 28, 50, 53, 59, 60, 63, 72, 74, 74, 80, 82, 86, 90, 90, 98, 100, 102, 110, 112, 113, 113, 122, 125, 127, 133, 133, 137, 146, 146, 157, 157, 182, 187, 191, 196, 230, 232, 265, 268, 269, 274], "q = (1/2, 1/2, 0)": [28, 34, 38, 51, 57, 61, 62, 73, 75, 76, 82, 84, 86, 87, 90, 91, 99, 100, 106, 107, 110, 110, 120, 122, 124, 124, 126, 127, 137, 142, 150, 151, 171, 174, 190, 190, 222, 222, 267, 268, 278, 279], "q = (0, 1/2, 1/2)": [29, 31, 38, 41, 44, 58, 67, 73, 74, 79, 80, 81, 88, 94, 99, 100, 101, 103, 107, 113, 114, 115, 123, 129, 131, 131, 132, 137, 143, 144, 156, 157, 179, 182, 191, 193, 231, 232, 265, 267, 271, 275], "q = (0, 0, 1/2)": [35, 37, 38, 39, 44, 60, 64, 71, 75, 77, 81, 83, 86, 87, 98, 101, 104, 105, 107, 114, 114, 116, 122, 126, 128, 129, 130, 136, 148, 153, 162, 163, 167, 177, 191, 191, 231, 231, 266, 266, 271, 283], "q = (1/2, 1/2, 1/2)": [36, 36, 37, 47, 50, 61, 62, 70, 73, 79, 80, 82, 86, 89, 92, 95, 100, 102, 107, 110, 111, 113, 117, 119, 125, 126, 128, 129, 138, 142, 146, 147, 170, 173, 189, 189, 222, 222, 268, 269, 277, 278]}, "dispersion_cm-1": {"(ζ, 0, 0)": {"ζ = 0": [0, 0, 0, 39, 54, 64, 66, 69, 71, 76, 79, 81, 86, 95, 97, 97, 100, 107, 108, 118, 119, 120, 121, 124, 127, 129, 129, 137, 141, 147, 159, 162, 166, 172, 189, 190, 231, 232, 264, 265, 270, 272], "ζ = 1/4*": [-36, -28, -14, 35, 39, 47, 54, 63, 64, 69, 73, 78, 80, 85, 88, 93, 95, 99, 104, 106, 111, 114, 121, 122, 123, 128, 130, 134, 138, 143, 146, 150, 162, 167, 184, 185, 228, 229, 264, 266, 271, 272], "ζ = 1/2": [-19, 42, 43, 49, 52, 55, 57, 67, 74, 74, 77, 84, 87, 91, 93, 94, 100, 104, 105, 110, 111, 112, 115, 117, 120, 122, 133, 137, 138, 146, 148, 150, 166, 169, 191, 191, 222, 223, 267, 268, 277, 278]}, "(0, ζ, 0)": {"ζ = 0": [0, 0, 0, 38, 54, 64, 66, 70, 73, 76, 79, 81, 83, 95, 97, 97, 100, 107, 108, 118, 119, 121, 121, 125, 127, 129, 129, 137, 141, 159, 159, 163, 166, 187, 189, 200, 230, 231, 265, 267, 270, 277], "ζ = 1/4*": [13, 31, 34, 43, 53, 63, 68, 72, 73, 75, 77, 82, 85, 87, 95, 99, 103, 105, 110, 114, 116, 119, 120, 122, 128, 130, 135, 139, 140, 151, 158, 160, 174, 188, 190, 198, 230, 232, 266, 267, 270, 276], "ζ = 1/2": [22, 28, 50, 53, 59, 60, 63, 72, 74, 74, 80, 82, 86, 90, 90, 98, 100, 102, 110, 112, 113, 113, 122, 125, 127, 133, 133, 137, 146, 146, 157, 157, 182, 187, 191, 196, 230, 232, 265, 268, 269, 274]}, "(0, 0, ζ)": {"ζ = 0": [0, 0, 0, 38, 54, 64, 66, 69, 72, 76, 79, 81, 83, 95, 97, 98, 101, 108, 108, 118, 120, 121, 124, 127, 129, 129, 135, 137, 141, 156, 159, 165, 166, 177, 189, 190, 230, 231, 265, 267, 270, 282], "ζ = 1/4*": [19, 23, 38, 40, 50, 58, 64, 69, 72, 79, 80, 83, 85, 92, 98, 102, 104, 105, 108, 112, 116, 121, 124, 126, 128, 129, 130, 136, 145, 155, 160, 164, 167, 177, 190, 191, 230, 231, 266, 267, 271, 283], "ζ = 1/2": [35, 37, 38, 39, 44, 60, 64, 71, 75, 77, 81, 83, 86, 87, 98, 101, 104, 105, 107, 114, 114, 116, 122, 126, 128, 129, 130, 136, 148, 153, 162, 163, 167, 177, 191, 191, 231, 231, 266, 266, 271, 283]}}, "density_of_states": {"bin_width_cm-1": 20, "percent_of_modes": [1, 5, 7, 12, 13, 15, 13, 8, 5, 5, 0, 5, 0, 10, 0], "percent_imaginary": 2.5}, "mean_frequency_cm-1": null, "zero_point_energy_meV_per_atom": null, "vibrational_entropy_J_per_K_mol_atoms": null, "isochoric_heat_capacity_J_per_K_mol_atoms": null}, "structure": {"cell": {"a": 6.173, "b": 7.076, "c": 8.938, "alpha": 107.71, "beta": 90.03, "gamma": 91.77}, "sites": [["Ba", "2i", 0.2494, 0.2446, 0.4418], ["Y", "2i", 0.2299, 0.2415, 0.9378], ["Mn", "2i", 0.2611, 0.744, 0.8227], ["Se", "2i", 0.0126, 0.521, 0.2226], ["Se", "2i", 0.243, 0.9414, 0.0953], ["Se", "2i", 0.2523, 0.9326, 0.6363], ["Se", "2i", 0.4869, 0.5215, 0.2168]], "relaxed_in": "r²SCAN+rVV10", "starting_structure": "a calculated one from the Alexandria database"}, "ground_state": {"method": "r²SCAN+rVV10", "program": "our DFT code", "energy_above_hull_meV_per_atom": 89, "magnetic_order": "antiferromagnetic"}, "notes_on_the_results": {"notes": ["There are imaginary modes at 2 of the 8 wavevectors that were calculated. The lowest calculated mode is 19i cm⁻¹ at q = (1/2, 0, 0). It has 62% of its kinetic energy on Se and 32% on Y. Se moves furthest. So the crystal would probably distort at 0 K, unless zero-point motion prevents it. Heat can make such a structure stable, which harmonic phonons can't show. The interpolation between the waves goes down to 47i cm⁻¹, which may be its own error.", "The sums over the modes don't count as values, since they need every mode to be real. With every imaginary mode, which is 2.5% of all, taken as a real one of the same size, the sums over the zone give a mean frequency of 124 cm⁻¹, a zero-point energy of 23.1 meV per atom, and at 298 K an entropy of 42.5 and a heat capacity of 24.0 J/(K·mol of atoms). The lowest gap in the spectrum runs from 201 to 222 cm⁻¹.", "The forces are those of its calculated antiferromagnetic order at 0 K.", "The dispersion's lines are in the reciprocal axes of the conventional cell, and run from Γ up to the wave that doubles the primitive cell. A point with * is interpolated, which is least sure for the lowest branches, and can make a real mode imaginary. At ζ = 0 the longitudinal modes have their shift for that direction. A mode with * that lies below the lowest calculated one may be the interpolation's own error. Here the interpolation may well make the lowest modes too soft.", "The remaining notes are on the crystal's structure and ground state.", "The crystal's relaxation began in space group P2_1/m with 14 atoms in the primitive cell, and didn't keep that symmetry."]}, "run_times": {"this_property": ["Our DFT code, r²SCAN+rVV10 single point, 190 runs (spin-polarised): from 50 s (28 atoms, 96 k-points) to 12 min (56 atoms, 48 k-points) on 16 vCPUs, summing to 13 h.", "Our DFT code, PBEsol+U single point, 3 runs (28 atoms, spin-polarised): from 15 s (12 k-points) to 44 s (64 k-points) on 16 vCPUs, summing to 77 s.", "Our DFT code, PBEsol+U relaxation (28 atoms, 36 k-points, spin-polarised, 9 steps): 35 s on 16 vCPUs (AMD EPYC).", "Our DFT code, PBEsol+U single point with band energies, 2 runs (28 atoms, 60 k-points, spin-polarised): 2.4 min (bands at 16 k-points) and 2.5 min (bands at 144 k-points) on 16 vCPUs (Intel Xeon).", "Our DFT code, PBEsol+U DFPT permittivity and Born charges with their ground state (28 atoms, 60 k-points, spin-polarised): 2.7 h on 32 vCPUs (Intel Xeon).", "phonopy, phonon spectrum and thermal properties from given force constants (14 atoms): 5 s on 4 vCPUs (AMD EPYC).", "phonopy, phonon density of states from given force constants (14 atoms): 3 s on 4 vCPUs (AMD EPYC).", "phonopy, phonon dispersion from given force constants (14 atoms): 2 s on 4 vCPUs (AMD EPYC).", "Together these used 290 vCPU-hours."]}}